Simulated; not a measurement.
{"formula": "V2Fe2Co2GeSi", "space_group": "P-4m2", "property": "electric field gradients and quadrupole couplings", "method": {"name": "r²SCAN", "program": "dft", "known_error": "In our tests on 74 crystals, none a known magnet or with a U, 83 quadrupole couplings lay typically 10% from the measured ones, but small ones can be far off, and in four salts with nearly degenerate d orbitals Fe's Mössbauer splittings were mostly 1.6 to 3 times too large."}, "notes": ["The gradients are for atoms at rest. Vzz is the tensor's principal value of largest size. A coupling is the size of eQVzz/h, for the isotope's tabulated quadrupole moment Q (Stone, IAEA, INDC(NDS)-0833, 2021). A site's number counts its element's sites in the structure's order.", "The gradients are those of the magnetic state, whose order, uneven filling of the orbitals or slight distortion can give a site a gradient or an asymmetry that the structure's symmetry forbids. Where it makes a site's atoms differ, the largest is given. An NQR line leaves out the hyperfine field of that order, which would split it.", "The remaining notes are on the crystal's structure and ground state.", "r²SCAN puts the magnetic metals Cr, Fe and Co too low in energy beside many of their compounds, so one that has been made can seem unstable, most of all where that element is among its competing phases.", "r²SCAN can give a metal moments that are too large, or that the real one lacks, and can choose the wrong order."], "caution": "Some of these results are doubtful; see the notes after them.", "values": {"sites": {"V1": {"Vzz_1e21_V_per_m2": -0.78, "asymmetry": 0.0, "Vzz_axis": "along c", "isotope": "51V", "quadrupole_coupling_size_MHz": 0.977, "highest_NQR_line_MHz": 0.209}, "V2": {"Vzz_1e21_V_per_m2": 0.86, "asymmetry": 0.0, "Vzz_axis": "along c", "isotope": "51V", "quadrupole_coupling_size_MHz": 1.08, "highest_NQR_line_MHz": 0.231}, "Fe": {"Vzz_1e21_V_per_m2": -0.32, "asymmetry": 0.64}, "Co": {"Vzz_1e21_V_per_m2": -0.43, "asymmetry": 0.41, "isotope": "59Co", "quadrupole_coupling_size_MHz": 4.32, "highest_NQR_line_MHz": 0.91}, "Ge": {"Vzz_1e21_V_per_m2": 0.23, "asymmetry": 0.0, "isotope": "73Ge", "quadrupole_coupling_size_MHz": 1.11, "highest_NQR_line_MHz": 0.184}, "Si": {"Vzz_1e21_V_per_m2": 0.02}}}, "structure": {"cell": {"a": 4.001, "c": 5.678}, "sites": [["V", "1a", 0, 0, 0], ["V", "1c", 0.5, 0.5, 0.5], ["Fe", "2g", 0, 0.5, 0.2547], ["Co", "2g", 0, 0.5, 0.7438], ["Ge", "1b", 0.5, 0.5, 0], ["Si", "1d", 0, 0, 0.5]], "relaxed_in": "r²SCAN", "starting_structure": "a calculated one from the Open Quantum Materials Database"}, "ground_state": {"method": "r²SCAN", "program": "dft", "energy_above_hull_meV_per_atom": 88, "magnetic_order": "ferromagnetic"}, "notes_on_the_results": {"notes": ["By Löwdin's projections, V1's d orbitals hold 3.97 electrons, and dxy + dx²−y² − (dxz + dyz)/2 − dz² is −0.01, with z along the axis of Vzz; V2's d orbitals hold 3.97 electrons, and dxy + dx²−y² − (dxz + dyz)/2 − dz² is +0.01, with z along the axis of Vzz. These counts move charge from anions to cations, so they compare only between sites with like neighbours, and to about 0.03 electron. A positive imbalance makes Vzz more positive, but uneven p orbitals, which aren't counted, often outweigh it.", "At Fe, Co, Ge and Si, a coarser mesh of k-points may change the gradient by up to a quarter, or by 0.04 × 10²¹ V/m² where it is small.", "At Si the asymmetry comes out as 0.00. Only Vzz is given as a value, and it shows only that the gradient is near zero, since in a metal so small a one may be mostly the k-mesh's noise."]}, "run_times": {"this_property": ["r²SCAN single point with electric field gradients, 2 runs (8 atoms, spin-polarised): 72 s (1,936 k-points) and 1.9 min (4,000 k-points) on 16 vCPUs (AMD EPYC).", "r²SCAN single point (8 atoms, 864 k-points, spin-polarised): 89 s on 4 vCPUs (AMD EPYC).", "Together these used 55 vCPU-minutes."]}}